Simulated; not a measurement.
{"formula": "Sr6Cu2Sn7", "space_group": "C2/m", "property": "relaxed structure and formation energy", "method": {"name": "r²SCAN", "program": "dft", "known_error": "On alloys and other crystals with few anions or none in our tests, it missed measured formation enthalpies by 0.05 eV per atom and volumes by 1.5% on average. Its competing phases and elements may have used any of our builds. Put on one zero, their energies agreed within 0.13 meV per atom in nine of ten, but about one magnetic run in fifty ended in another state."}, "notes": ["A learned potential took the relaxation's first steps, and DFT finished it. No distortion of lower symmetry was looked for, except any that an order of spins or orbitals brings, so the crystal may be unstable against one.", "The values with spin–orbit coupling rest on a further run, with no atom moved. All the others leave it out.", "The hull is built from a list of measured and predicted phases of these elements, in the same method. Most of those were relaxed by a learned potential and then loosely by DFT, which in a few left the potential's cell as it was.", "In our tests the cohesive energies of 22 transition metals missed by 0.4 eV per atom on average, and a compound carries its elements' errors in proportion.", "The states at the Fermi level are averaged over about 0.1 eV.", "A label such as Sr1 counts that element's sites, in the structure's order.", "The formation energy is relative to fcc Sr (ferromagnetic in r²SCAN, unlike the real metal; the moments lower that metal by about 8 meV per Sr atom), fcc Cu and grey Sn.", "Our list of phases has no other structure of this formula, so none was compared.", "r²SCAN puts grey tin, the reference for Sn, about 0.1 eV per atom too far below white tin, the metal (against the real difference in Mehl et al., arXiv:2010.07168). So a metal's formation energy can be about 0.1 eV too high for each Sn atom, as our fit to measured intermetallics also finds, with a wide scatter. That changes its energy above the hull only where elemental Sn is a competing phase."], "structure": {"cell": {"a": 14.784, "b": 4.778, "c": 12.757, "beta": 92.69}, "sites": [["Sr", "4i", 0.1941, 0, 0.798], ["Sr", "4i", 0.3622, 0, 0.4956], ["Sr", "4i", 0.4649, 0, 0.8016], ["Cu", "4i", 0.1674, 0, 0.1031], ["Sn", "2a", 0, 0, 0], ["Sn", "4i", 0.007, 0, 0.6152], ["Sn", "4i", 0.1781, 0, 0.3166], ["Sn", "4i", 0.3382, 0, 0.017]], "relaxed_in": "r²SCAN", "before_relaxation": {"source": "a guess, made by putting other elements into another crystal's structure, and relaxing or resizing it with learned potentials", "space_group": "C2/m", "cell": {"a": 14.774, "b": 4.799, "c": 12.649, "beta": 92.86}, "sites": [["Sr", "4i", 0.1944, 0, 0.7947], ["Sr", "4i", 0.363, 0, 0.4955], ["Sr", "4i", 0.4638, 0, 0.8018], ["Cu", "4i", 0.1666, 0, 0.1018], ["Sn", "2a", 0, 0, 0], ["Sn", "4i", 0.0069, 0, 0.6161], ["Sn", "4i", 0.1788, 0, 0.3159], ["Sn", "4i", 0.3368, 0, 0.0185]]}}, "values": {"formation_energy_eV_per_atom": -0.622, "energy_above_hull_meV_per_atom": 33, "cohesive_energy_eV_per_atom": 3.38, "band_gap_eV": 0.0, "states_at_fermi_level_per_eV_per_atom": 0.37, "unenhanced_sommerfeld_coefficient_mJ_per_K2_per_mol_of_atoms": 0.87, "density_g_per_cm3": 5.47, "volume_Å3_per_atom": 30.0, "magnetic_order": "none", "formation_energy_with_spin_orbit_eV_per_atom": -0.624, "band_gap_with_spin_orbit_eV": 0.0, "states_at_fermi_level_with_spin_orbit_per_eV_per_atom": 0.36, "dimensions_of_bonding": 3, "is_polar": false, "nearest_neighbours_Å": {"Cu–Sn": 2.72, "Sn–Sn": 2.91, "Sr–Cu": 3.35, "Sr–Sn": 3.4}, "neighbours": {"Sr1": "2 Cu at 3.35 Å, 7 Sn at 3.41 to 3.95 Å and 3 Sr (1 at 4.00 and 2 at 4.15 Å) [1 more Cu at 3.93 Å]", "Sr2": "7 Sn at 3.42 to 3.51 Å and 4 Sr (1 at 4.07, 2 at 4.09 and 1 at 4.12 Å)", "Sr3": "2 Cu at 3.35 Å, 8 Sn at 3.40 to 3.63 Å and 4 Sr (1 at 4.00, 1 at 4.12 and 2 at 4.15 Å)", "Cu": "5 Sn at 2.72 to 2.84 Å and 4 Sr at 3.35 Å", "Sn1": "2 Cu at 2.75 Å (180° apart), 4 Sn at 3.40 Å and 6 Sr (4 at 3.50 and 2 at 3.95 Å)", "Sn2": "2 Sn at 2.91 and 2.94 Å (106° apart) and 7 Sr at 3.42 to 3.53 Å", "Sn3": "1 Cu at 2.72 Å, 1 Sn at 2.91 Å (Cu–Sn–Sn 107°) and 7 Sr at 3.42 to 3.49 Å", "Sn4": "3 Cu (1 at 2.80 and 2 at 2.84 Å), 4 Sn (2 at 3.40 and 2 at 3.55 Å) and 5 Sr at 3.40 to 3.63 Å"}, "lowest_mixture_of_other_formulas": [{"formula": "SrSn", "space_group": "Cmcm", "share_of_atoms": 0.667, "formation_energy_eV_per_atom": -0.795, "structure_is_from": "the Materials Project"}, {"formula": "SrCu2Sn2", "space_group": "C2/m", "share_of_atoms": 0.333, "formation_energy_eV_per_atom": -0.374, "structure_is_from": "the Materials Project"}], "energy_above_that_mixture_meV_per_atom": 33}, "notes_on_the_results": {"notes": ["The relaxed crystal is itself among the listed phases, one built by analogy.", "No moments survive from a start with parallel spins."]}, "run_times": {"relaxation_and_ground_state": ["The learned potential PET-MAD, first guess at the structure, which DFT may not use (15 atoms): 8 s on 4 vCPUs (AMD EPYC).", "r²SCAN single point, 2 runs (15 atoms): 27 s (80 k-points, light settings) and 45 s (24 k-points, spin-polarised) on 4 vCPUs (Intel Xeon).", "r²SCAN single point, 2 runs (15 atoms): 19 s (80 k-points, spin-polarised, light settings) and 32 s (225 k-points) on 16 vCPUs (Intel Xeon).", "r²SCAN relaxation (15 atoms, 96 k-points, 5 steps): 27 s on 16 vCPUs (Intel Xeon).", "r²SCAN single point with band energies (15 atoms, 96 k-points, bands at 178 k-points): 54 s on 16 vCPUs (Intel Xeon).", "r²SCAN single point with density of states (15 atoms, 48 k-points, 384-point k-mesh for the density of states): 21 s on 16 vCPUs (Intel Xeon).", "r²SCAN+SOC single point with density of states (15 atoms, 48 k-points, 384-point k-mesh for the density of states): 1.8 min on 16 vCPUs (Intel Xeon).", "Together these used 75 vCPU-minutes."]}}